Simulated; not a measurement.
{"formula": "Hf5FeZn4", "space_group": "P4/mmm", "property": "relaxed structure and formation energy", "method": {"name": "r²SCAN", "program": "dft", "known_error": "On magnetic metals in our tests, it missed measured formation enthalpies by 0.08 eV per atom and volumes by 2% on average. Its competing phases and elements may have used any of our builds. Put on one zero, their energies agreed within 0.13 meV per atom in nine of ten, but about one magnetic run in fifty ended in another state."}, "notes": ["A learned potential took the relaxation's first steps, and DFT finished it. No distortion of lower symmetry was looked for, except any that an order of spins or orbitals brings, so the crystal may be unstable against one.", "The values with spin–orbit coupling rest on a further run, with no atom moved and the spins started along c. All the others leave it out.", "The hull is built from a list of measured and predicted phases of these elements, in the same method. Most of those were relaxed by a learned potential and then loosely by DFT, which in a few left the potential's cell as it was.", "In our tests the cohesive energies of 22 transition metals missed by 0.4 eV per atom on average, and a compound carries its elements' errors in proportion.", "The states at the Fermi level are averaged over about 0.1 eV.", "A label such as Hf1 counts that element's sites, in the structure's order.", "The formation energy is relative to hcp Hf, ferromagnetic bcc Fe and hcp Zn.", "Our list of phases has no other structure of this formula, so none was compared.", "r²SCAN puts the magnetic metals Cr, Fe and Co too low in energy beside many of their compounds, so one that has been made can seem unstable, most of all where that element is among its competing phases. In our tests, the formation energies of CoSb, Co₂P, Zr₂Co, HfCo₂, FeGe, FeSi and Cr₃Si lay about 0.1 to 0.2 eV per atom above measured ones, but those of Pt's alloys with Cr or Fe (CrPt₃, FePt, FePt₃ and Fe₃Pt) lay about as far below.", "r²SCAN can give a metal moments that are too large, or that the real one lacks, and can choose the wrong order."], "caution": "Some of these results are doubtful; see the notes after them.", "values": {"formation_energy_eV_per_atom": -0.225, "energy_above_hull_meV_per_atom": 15, "cohesive_energy_eV_per_atom": 4.46, "band_gap_eV": 0.0, "states_at_fermi_level_per_eV_per_atom": 0.37, "unenhanced_sommerfeld_coefficient_mJ_per_K2_per_mol_of_atoms": 0.88, "density_g_per_cm3": 11.6, "volume_Å3_per_atom": 17.31, "magnetic_order": "ferromagnetic", "kind_of_order_is_decided_in_this_method": false, "net_moment_μB_per_formula_unit": 0.52, "formation_energy_with_spin_orbit_eV_per_atom": -0.229, "band_gap_with_spin_orbit_eV": 0.0, "states_at_fermi_level_with_spin_orbit_per_eV_per_atom": 0.36, "dimensions_of_bonding": 3, "is_polar": false, "nearest_neighbours_Å": {"Hf–Fe": 2.75, "Hf–Zn": 2.83}, "neighbours": {"Hf1": "8 Zn at 2.83 Å and 6 Hf (4 at 3.25 and 2 at 3.32 Å)", "Hf2": "8 Zn at 2.84 Å and 6 Hf (4 at 3.25, 1 at 3.32 and 1 at 3.35 Å)", "Hf3": "4 Fe at 2.75 Å, 4 Zn at 2.85 Å and 6 Hf (1 at 3.02, 4 at 3.25 and 1 at 3.35 Å)", "Fe": "8 Hf at 2.75 Å and 2 Zn at 3.20 Å", "Zn1": "8 Hf (4 at 2.83 and 4 at 2.84 Å) and 6 Zn (4 at 3.25, 1 at 3.31 and 1 at 3.32 Å)", "Zn2": "8 Hf (4 at 2.84 and 4 at 2.85 Å), 1 Fe at 3.20 Å and 5 Zn (4 at 3.25 and 1 at 3.32 Å)"}, "shortest_distances_of_other_pairs_Å": {"Fe–Fe": 3.25}, "lowest_mixture_of_other_formulas": [{"formula": "Hf6Zn7", "space_group": "R-3m", "share_of_atoms": 0.569, "formation_energy_eV_per_atom": -0.256, "structure_is_from": "OQMD"}, {"formula": "Hf2Zn", "space_group": "I4/mmm", "share_of_atoms": 0.281, "formation_energy_eV_per_atom": -0.202, "structure_is_from": "the Materials Project"}, {"formula": "HfFe2", "space_group": "Fd-3m", "share_of_atoms": 0.15, "formation_energy_eV_per_atom": -0.256, "structure_is_from": "the Materials Project"}], "energy_above_that_mixture_meV_per_atom": 15}, "structure": {"cell": {"a": 3.254, "c": 16.353}, "sites": [["Hf", "1a", 0, 0, 0], ["Hf", "2g", 0, 0, 0.2028], ["Hf", "2g", 0, 0, 0.4077], ["Fe", "1d", 0.5, 0.5, 0.5], ["Zn", "2h", 0.5, 0.5, 0.1011], ["Zn", "2h", 0.5, 0.5, 0.3044]], "relaxed_in": "r²SCAN", "before_relaxation": {"source": "a calculated one from the Alexandria database", "space_group": "P4/mmm", "cell": {"a": 3.263, "c": 16.476}, "sites": [["Hf", "1a", 0, 0, 0], ["Hf", "2g", 0, 0, 0.2037], ["Hf", "2g", 0, 0, 0.4086], ["Fe", "1d", 0.5, 0.5, 0.5], ["Zn", "2h", 0.5, 0.5, 0.1015], ["Zn", "2h", 0.5, 0.5, 0.305]]}}, "notes_on_the_results": {"notes": ["The magnetic order is undecided, since the lowest states are too close to rank with confidence."]}, "run_times": {"relaxation_and_ground_state": ["The learned potential PET-OMat, first guess at the structure, which DFT may not use (10 atoms): 7 s on 4 vCPUs (AMD EPYC).", "r²SCAN single point, 5 runs (10 atoms): from 13 s (288 k-points, light settings) to 40 s (484 k-points, spin-polarised) on 4 vCPUs (AMD EPYC), summing to 2.1 min.", "r²SCAN single point, 11 runs (spin-polarised): from 13 s (10 atoms, 576 k-points, light settings) to 78 s (40 atoms, 108 k-points, light settings) on 16 vCPUs (AMD EPYC), summing to 7.5 min.", "r²SCAN relaxation (10 atoms, 256 k-points, spin-polarised, 5 steps): 19 s on 16 vCPUs (AMD EPYC).", "r²SCAN single point, 2 runs (20 atoms, 144 k-points, spin-polarised, light settings): 24 to 25 s each on 16 vCPUs (AMD EPYC).", "r²SCAN single point (10 atoms, 256 k-points, spin-polarised, light settings): 76 s on 4 vCPUs (AMD EPYC).", "r²SCAN single point with band energies (10 atoms, 484 k-points, bands at 141 k-points, spin-polarised): 23 s on 16 vCPUs (AMD EPYC).", "r²SCAN single point with density of states (10 atoms, 98 k-points, 784-point k-mesh for the density of states, spin-polarised): 13 s on 16 vCPUs (AMD EPYC).", "r²SCAN+SOC single point with density of states (10 atoms, 98 k-points, 784-point k-mesh for the density of states): 40 s on 16 vCPUs (AMD EPYC).", "Together these used 2.9 vCPU-hours."]}}